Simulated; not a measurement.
{"material": "amorphous Nb₂Si₂O₉ on Ge", "family": "amorphous insulators on silicon, germanium and other cubic channels", "design": {"channel": "Ge", "host": "Nb", "guest": "Si", "share": 0.5, "nitrogen": 0}, "what": "one cell of amorphous Nb₂Si₂O₉", "formula": "Nb16O72Si16", "method": "Quenched from the melt with the learned potential PET-MAD, which also gave the vibrations, and relaxed with its cell in r²SCAN (our DFT code). The gap with vibrations is from one snapshot, so its difference from the gap at rest is noisy. A gap is at Γ. It passes over one filled level for every 20 anions, and up to as many empty ones that are spread over fewer than ten atoms. The number of empty levels that are passed over is 0 in r²SCAN, 0 in HSE06, and in dielectric-dependent PBE0 0 at rest and 2 in the snapshot. So those four gaps may not all end on the same level. With no empty level passed over in each, and the same filled ones, the gaps would be 3.66, 4.75, 6.45 and 5.96 eV. Our DFT code is version 0.2.0, and VASP is version 6.6.1, in our patched build r10. PET-MAD gives forces in two ways, as the gradient of its energy and by a quicker direct prediction, which needn't agree with it. This cell was quenched with the gradient, and the glasses in the method's own check against measurements with the direct forces. The optical permittivity is from r²SCAN in VASP.", "check_against_measurements": {"summary": "This method failed its check, against internal photoemission from one group on 12 channels and photoemission from seven groups on silicon. Between channels, a change in the insulator's conduction edge over the channel's valence edge was 0.68 eV off (root mean square), where 0.5 was allowed and predicting no change gives 0.70. A change of insulator was 0.69 eV off for electrons, against 0.64, and 0.87 for holes, against 0.92. Without silica, both were about twice as far off as predicting no change. Against internal photoemission, the conduction edges of insulators other than silica lay 0.5 eV too low on silicon, on average, and 0.5 eV too high on germanium. Barriers for holes were 0.7 eV too high on average, and Al₂O₃'s and HfO₂'s on silicon 0.9 to 2.3 eV too high. Nine of the alloy channels weren't compared, SiGe among them. The channel's gap, which the barrier for electrons subtracts, is unchecked, as are the density, the permittivity and the bonds.", "properties": {}}, "caveats": ["By our own rule, a cell is partly crystallised if its cations' strongest Bragg peak is over half a perfect crystal's. Glassy ones have 0.15 to 0.4 of it, and some lie between.", "The hybrid's gaps of these glasses can miss those of real films by about 2 eV either way. Silica's is 9.9 eV against a measured 8.9 (Afanas'ev and Stesmans, 2000)."], "quench_ps": 13.8, "partly_crystallised": false, "density_g_cm3": 2.892, "optical_permittivity_zz": 2.877, "gap_ev": {"r2scan": 3.663, "hse06": 4.754, "dielectric_dependent_pbe0": 6.454, "dielectric_dependent_pbe0_with_vibrations": 6.345}, "cations": {"Nb": {"anions_around": 4.938, "median_bond_angstrom": 1.92}, "Si": {"anions_around": 4.0, "median_bond_angstrom": 1.623}}, "largest_force_left_ev_angstrom": 0.016, "structure_from_learned_potential": {"lattice_angstrom": [[12.131, 0.0, 0.0], [0.0, 12.131, 0.0], [0.0, 0.0, 12.131]], "sites_fractional": [["Nb", 0.4567, 0.9054, 0.1866], ["O", 0.3743, 0.4364, 0.2718], ["O", 0.8519, 0.4262, 0.9959], ["Nb", 0.704, 0.2966, 0.6786], ["O", 0.9181, 0.341, 0.1808], ["O", 0.7331, 0.3573, 0.3109], ["O", 0.6207, 0.9069, 0.1231], ["O", 0.1284, 0.3377, 0.5781], ["O", 0.6529, 0.9529, 0.5551], ["O", 0.5167, 0.7718, 0.4785], ["O", 0.7397, 0.7531, 0.4273], ["O", 0.0261, 0.2832, 0.0031], ["O", 0.536, 0.7312, 0.8441], ["O", 0.4633, 0.7953, 0.0556], ["Si", 0.0022, 0.3382, 0.5386], ["Nb", 0.8004, 0.523, 0.5924], ["O", 0.6415, 0.5445, 0.8976], ["O", 0.2517, 0.5012, 0.6623], ["Nb", 0.2714, 0.5563, 0.0352], ["Si", 0.8597, 0.7702, 0.9297], ["O", 0.594, 0.3122, 0.7779], ["Nb", 0.4237, 0.3122, 0.7987], ["Si", 0.617, 0.3439, 0.241], ["O", 0.2687, 0.7387, 0.6585], ["O", 0.1752, 0.1618, 0.86], ["O", 0.4157, 0.518, 0.0731], ["O", 0.3134, 0.3845, 0.4798], ["Si", 0.4559, 0.5139, 0.2052], ["O", 0.015, 0.1085, 0.729], ["O", 0.1041, 0.732, 0.822], ["O", 0.1858, 0.4361, 0.0374], ["O", 0.4596, 0.4695, 0.7817], ["Si", 0.5686, 0.0827, 0.8606], ["Nb", 0.3441, 0.0509, 0.5645], ["O", 0.3275, 0.3304, 0.9123], ["O", 0.2211, 0.076, 0.6615], ["O", 0.9113, 0.5568, 0.2619], ["O", 0.8408, 0.9268, 0.1373], ["Si", 0.9072, 0.3151, 0.0492], ["Nb", 0.538, 0.6003, 0.7508], ["O", 0.4621, 0.0461, 0.6428], ["Nb", 0.5742, 0.8285, 0.9591], ["Si", 0.6954, 0.0506, 0.6361], ["Si", 0.7235, 0.9684, 0.1866], ["O", 0.9299, 0.4329, 0.599], ["O", 0.2645, 0.6038, 0.8888], ["Nb", 0.7842, 0.5126, 0.8854], ["O", 0.328, 0.8268, 0.2394], ["O", 0.1228, 0.9476, 0.8079], ["Si", 0.8812, 0.8015, 0.1609], ["Si", 0.1378, 0.0742, 0.7661], ["Nb", 0.8643, 0.6885, 0.348], ["Si", 0.3235, 0.6973, 0.2643], ["O", 0.1116, 0.3917, 0.8162], ["O", 0.4113, 0.0307, 0.1434], ["O", 0.2673, 0.2385, 0.2714], ["O", 0.328, 0.3009, 0.6778], ["O", 0.8163, 0.5415, 0.4392], ["O", 0.6553, 0.0499, 0.7635], ["O", 0.3675, 0.1604, 0.4608], ["O", 0.7795, 0.7306, 0.2152], ["O", 0.4646, 0.1618, 0.8324], ["O", 0.727, 0.9462, 0.3188], ["O", 0.6984, 0.3973, 0.5645], ["O", 0.0075, 0.83, 0.6556], ["O", 0.8238, 0.2154, 0.025], ["O", 0.5258, 0.9621, 0.9035], ["Si", 0.7008, 0.185, 0.0666], ["O", 0.5241, 0.2767, 0.3064], ["O", 0.7322, 0.8066, 0.9485], ["O", 0.9261, 0.8559, 0.8537], ["O", 0.8584, 0.6471, 0.8748], ["O", 0.3328, 0.8965, 0.5143], ["O", 0.4452, 0.641, 0.2474], ["O", 0.9651, 0.7842, 0.2639], ["O", 0.8317, 0.2263, 0.7379], ["O", 0.7915, 0.439, 0.7536], ["O", 0.9683, 0.7204, 0.4647], ["O", 0.5811, 0.4713, 0.2148], ["O", 0.6442, 0.293, 0.1197], ["O", 0.925, 0.7533, 0.0452], ["O", 0.5217, 0.922, 0.3307], ["Nb", 0.1583, 0.3094, 0.9209], ["Si", 0.0416, 0.8441, 0.7858], ["O", 0.244, 0.6407, 0.1686], ["O", 0.9833, 0.3651, 0.4073], ["O", 0.6631, 0.5877, 0.6666], ["O", 0.7111, 0.0981, 0.1662], ["Nb", 0.6373, 0.8707, 0.4252], ["O", 0.6638, 0.1734, 0.5908], ["Nb", 0.1963, 0.6326, 0.7338], ["Nb", 0.3735, 0.7488, 0.5246], ["Si", 0.2531, 0.3843, 0.5964], ["Nb", 0.3666, 0.293, 0.3544], ["O", 0.8648, 0.658, 0.6384], ["O", 0.3023, 0.685, 0.4001], ["O", 0.9473, 0.2176, 0.5565], ["O", 0.8299, 0.0428, 0.6305], ["Nb", 0.8766, 0.4164, 0.3082], ["O", 0.4489, 0.6511, 0.6392], ["O", 0.0751, 0.6247, 0.6334], ["Si", 0.9091, 0.1457, 0.6632], ["Si", 0.9809, 0.7127, 0.5967], ["O", 0.6351, 0.1375, 0.962]]}, "structure_after_r2scan": {"lattice_angstrom": [[12.138, 0.007, -0.214], [0.007, 12.265, -0.188], [-0.214, -0.188, 11.915]], "sites_fractional": [["Nb", 0.4525, 0.9009, 0.1796], ["O", 0.3793, 0.4413, 0.2833], ["O", 0.8527, 0.4214, 0.9941], ["Nb", 0.7047, 0.2996, 0.6776], ["O", 0.9241, 0.3425, 0.1812], ["O", 0.7386, 0.3498, 0.3118], ["O", 0.6188, 0.9143, 0.1205], ["O", 0.127, 0.3355, 0.5814], ["O", 0.6565, 0.9506, 0.559], ["O", 0.5143, 0.7746, 0.4855], ["O", 0.7326, 0.7464, 0.4187], ["O", 0.0221, 0.2751, 0.9969], ["O", 0.5389, 0.7322, 0.838], ["O", 0.4668, 0.7941, 0.0462], ["Si", 1.0, 0.3396, 0.5417], ["Nb", 0.7969, 0.522, 0.5897], ["O", 0.6457, 0.5489, 0.8999], ["O", 0.2508, 0.5009, 0.6652], ["Nb", 0.2728, 0.5425, 0.0356], ["Si", 0.8623, 0.7761, 0.9269], ["O", 0.5956, 0.3148, 0.7764], ["Nb", 0.4255, 0.3166, 0.8035], ["Si", 0.6169, 0.343, 0.2466], ["O", 0.2725, 0.7397, 0.661], ["O", 0.1875, 0.1541, 0.8684], ["O", 0.4182, 0.5082, 0.0786], ["O", 0.3087, 0.3816, 0.4809], ["Si", 0.4592, 0.5133, 0.2138], ["O", 0.0212, 0.1191, 0.7309], ["O", 0.1096, 0.7369, 0.8222], ["O", 0.1814, 0.4283, 0.0437], ["O", 0.4608, 0.4711, 0.7842], ["Si", 0.5668, 0.0829, 0.8582], ["Nb", 0.3408, 0.0529, 0.5601], ["O", 0.3301, 0.3374, 0.9167], ["O", 0.2216, 0.0739, 0.6606], ["O", 0.9016, 0.556, 0.252], ["O", 0.8377, 0.936, 0.1457], ["Si", 0.9073, 0.3115, 0.0477], ["Nb", 0.5386, 0.5983, 0.7483], ["O", 0.4616, 0.0495, 0.6391], ["Nb", 0.5769, 0.8346, 0.9541], ["Si", 0.6994, 0.0533, 0.6372], ["Si", 0.7202, 0.9751, 0.1933], ["O", 0.9285, 0.4352, 0.6015], ["O", 0.2607, 0.5957, 0.8907], ["Nb", 0.7876, 0.5162, 0.8888], ["O", 0.3264, 0.8218, 0.2308], ["O", 0.121, 0.95, 0.805], ["Si", 0.8796, 0.8121, 0.1625], ["Si", 0.1417, 0.074, 0.7668], ["Nb", 0.8584, 0.6862, 0.339], ["Si", 0.3257, 0.6958, 0.2619], ["O", 0.1131, 0.3737, 0.8143], ["O", 0.4034, 0.0239, 0.1394], ["O", 0.2738, 0.2452, 0.2568], ["O", 0.3279, 0.301, 0.6794], ["O", 0.8129, 0.5378, 0.4339], ["O", 0.6577, 0.0545, 0.7647], ["O", 0.3606, 0.159, 0.4551], ["O", 0.7786, 0.7345, 0.2014], ["O", 0.4663, 0.1668, 0.8324], ["O", 0.7224, 0.9464, 0.3255], ["O", 0.6976, 0.394, 0.5593], ["O", 0.0081, 0.8258, 0.6498], ["O", 0.8192, 0.2142, 0.0317], ["O", 0.5229, 0.9617, 0.8917], ["Si", 0.6982, 0.1848, 0.0739], ["O", 0.526, 0.2788, 0.3127], ["O", 0.735, 0.8144, 0.9425], ["O", 0.9272, 0.8554, 0.8472], ["O", 0.8621, 0.6493, 0.88], ["O", 0.3295, 0.8969, 0.5135], ["O", 0.449, 0.6423, 0.2508], ["O", 0.9586, 0.7903, 0.2718], ["O", 0.8343, 0.2328, 0.7415], ["O", 0.7919, 0.4425, 0.753], ["O", 0.9658, 0.709, 0.4597], ["O", 0.5846, 0.4708, 0.2269], ["O", 0.6361, 0.2925, 0.1207], ["O", 0.9305, 0.7716, 0.0459], ["O", 0.5185, 0.9144, 0.329], ["Nb", 0.1596, 0.3011, 0.9259], ["Si", 0.0432, 0.8447, 0.7828], ["O", 0.2458, 0.6319, 0.1665], ["O", 0.9854, 0.3678, 0.4085], ["O", 0.6627, 0.5864, 0.6636], ["O", 0.7091, 0.1044, 0.1784], ["Nb", 0.6347, 0.8663, 0.4265], ["O", 0.6657, 0.1723, 0.5893], ["Nb", 0.1996, 0.6353, 0.7346], ["Nb", 0.3713, 0.7515, 0.5263], ["Si", 0.2513, 0.3832, 0.5988], ["Nb", 0.3681, 0.2948, 0.3542], ["O", 0.865, 0.6564, 0.6374], ["O", 0.3001, 0.6867, 0.3969], ["O", 0.9425, 0.2218, 0.5567], ["O", 0.8339, 0.0472, 0.6341], ["Nb", 0.8767, 0.4182, 0.3087], ["O", 0.4473, 0.6446, 0.634], ["O", 0.0763, 0.6218, 0.6315], ["Si", 0.9113, 0.1525, 0.6657], ["Si", 0.98, 0.7064, 0.5938], ["O", 0.6325, 0.1295, 0.9688]]}, "run_times": ["r²SCAN and HSE06 on the channel's crystal in our DFT code (8 atoms): 44 s on 16 vCPUs (Intel Xeon).", "melt and quench of the insulator on the channel with PET-MAD, 10 runs (234 atoms): 510 to 1,268 s each on 16 vCPUs (AMD EPYC, Intel Xeon).", "r²SCAN relaxation of the stack in our DFT code, 10 runs (234 atoms): 346 to 1,072 s each on 16 vCPUs (AMD EPYC, Intel Xeon).", "melt, quench and vibrations of the glass with PET-MAD, on its energy's gradient, 6 runs (104 atoms): 1,958 to 2,135 s each on 4 vCPUs (Intel Xeon).", "r²SCAN relaxation of the glass in our DFT code, 6 runs (104 atoms): 126 to 1,464 s each on 16 vCPUs (AMD EPYC, Intel Xeon).", "levels of the glass in our DFT code, once with HSE06 and twice with dielectric-dependent PBE0, 6 runs (104 atoms): 241 to 674 s each on 16 vCPUs (AMD EPYC, Intel Xeon)."]}